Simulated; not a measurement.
{"formula": "Mn8O10Cl3", "space_group": "P1", "property": "altermagnetism and spin splitting", "method": {"name": "r²SCAN+U (U = 1.7 eV on Mn)", "program": "dft", "known_error": "Its classing of a given order agreed with a second analysis for all 137 antiferromagnets in our tests, so it is as sure as the calculated order and structure."}, "notes": ["The remaining notes are on the crystal's structure and ground state.", "In our tests on oxides of divalent Mn or Ni, the gap in r²SCAN with a U was mostly too narrow, by up to 1.8 eV.", "r²SCAN+U can choose the wrong magnetic order, or give one to a crystal that really has none.", "With a U, an order of the d orbitals can distort a crystal far more than it really does."], "values": {"is_altermagnet": false, "largest_spin_moment_within_a_sphere_μB": 4.53}, "structure": {"cell": {"a": 9.276, "b": 9.276, "c": 9.281, "alpha": 119.69, "beta": 90.46, "gamma": 119.71}, "sites": [["Mn", "1a", 0, 0, 0], ["Mn", "1a", 0.0002, 0.2967, 0.2957], ["Mn", "1a", 0.0004, 0.6486, 0.647], ["Mn", "1a", 0.0042, 0.9997, 0.6421], ["Mn", "1a", 0.0067, 0.2964, 0.6405], ["Mn", "1a", 0.2505, 0.1484, 0.3971], ["Mn", "1a", 0.3472, 0.0001, 0.0048], ["Mn", "1a", 0.3518, 0.0018, 0.6479], ["Mn", "1a", 0.3583, 0.6603, 0.6522], ["Mn", "1a", 0.4979, 0.647, 0.1468], ["Mn", "1a", 0.6432, 0.2971, 0.3002], ["Mn", "1a", 0.6482, 0.2955, 0.6461], ["Mn", "1a", 0.6537, 0.6593, 0.6524], ["Mn", "1a", 0.7504, 0.1483, 0.8972], ["Mn", "1a", 0.9942, 0.6388, 0.2905], ["Mn", "1a", 0.9949, 0.6356, 0.9929], ["O", "1a", 0.0877, 0.8222, 0.2337], ["O", "1a", 0.0957, 0.8438, 0.949], ["O", "1a", 0.0973, 0.1497, 0.2448], ["O", "1a", 0.1005, 0.8446, 0.5409], ["O", "1a", 0.1033, 0.1468, 0.5438], ["O", "1a", 0.1073, 0.4536, 0.5463], ["O", "1a", 0.3016, 0.8559, 0.7536], ["O", "1a", 0.3979, 0.1488, 0.2509], ["O", "1a", 0.404, 0.1496, 0.551], ["O", "1a", 0.4131, 0.4744, 0.5596], ["O", "1a", 0.588, 0.1482, 0.0598], ["O", "1a", 0.5961, 0.1485, 0.7439], ["O", "1a", 0.6035, 0.8554, 0.7506], ["O", "1a", 0.6992, 0.4534, 0.5521], ["O", "1a", 0.8948, 0.442, 0.3452], ["O", "1a", 0.8964, 0.4416, 0.0451], ["O", "1a", 0.8997, 0.4412, 0.7413], ["O", "1a", 0.9037, 0.1486, 0.0517], ["O", "1a", 0.9051, 0.8556, 0.7488], ["O", "1a", 0.9139, 0.1496, 0.7349], ["Cl", "1a", 0.3037, 0.6478, 0.9505], ["Cl", "1a", 0.3054, 0.2566, 0.9533], ["Cl", "1a", 0.3054, 0.6509, 0.3457], ["Cl", "1a", 0.6967, 0.0419, 0.3442], ["Cl", "1a", 0.6975, 0.6488, 0.9501], ["Cl", "1a", 0.6987, 0.6506, 0.3445]], "relaxed_in": "r²SCAN+U (U = 1.7 eV on Mn)", "starting_structure": "a measured one from the Crystallography Open Database"}, "ground_state": {"method": "r²SCAN+U", "program": "dft", "energy_above_hull_meV_per_atom": 0, "magnetic_order": "antiferromagnetic"}, "notes_on_the_results": {"notes": ["In the calculated order, spins are opposed in all of the Mn13–Mn9 pairs at 2.74 Å and in all of the Mn11–Mn7 pairs at 2.75 Å. An element's sites are numbered as they come in the structure. The real crystal's pattern can be another.", "It isn't an altermagnet, since a translation takes one spin's atoms to the other's, which makes the two spins' bands the same at every k-point. None of the orders that were searched is one.", "The remaining notes are on the crystal's structure and ground state.", "The crystal's structure is within 0.1 Å of space group I422.", "The crystal's relaxation began in space group I4/mmm with 42 atoms in the primitive cell, and didn't keep that symmetry."]}}